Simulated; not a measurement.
{"formula": "KRuO4", "space_group": "I4_1/a", "property": "relaxed structure and formation energy", "method": {"name": "r²SCAN", "program": "dft", "known_error": "On oxides and halides in our tests, it missed measured formation enthalpies by 0.07 eV per atom and volumes by 1% on average. Its competing phases and elements may have used one too. Put on one zero, their energies agreed within 0.13 meV per atom in nine of ten, but about one magnetic run in fifty ended in another state."}, "notes": ["The hull is built from a list of measured and predicted phases of these elements, in the same method. Most of those were relaxed by a learned potential and then loosely by DFT, which in a few left the potential's cell as it was.", "In our tests the cohesive energies of 22 transition metals missed by 0.4 eV per atom on average, and a compound carries its elements' errors in proportion.", "The formation energy is relative to bcc K, hcp Ru and O₂ molecules.", "Our list of phases has no other structure of this formula, so none was compared.", "The calculation leaves out spin–orbit coupling, which is strong on Ru, and can change or remove the moments, and with them the order and any gap.", "r²SCAN can choose the wrong magnetic order, or give one to a crystal that really has none."], "caution": "Some of these results are doubtful; see the notes after them.", "values": {"formation_energy_eV_per_atom": -1.226, "energy_above_hull_meV_per_atom": 0, "cohesive_energy_eV_per_atom": 4.31, "band_gap_eV": 0.21, "gap_is_direct": false, "least_direct_gap_eV": 0.38, "density_g_per_cm3": 3.37, "volume_Å3_per_atom": 16.78, "magnetic_order": "antiferromagnetic", "kind_of_order_is_decided_in_this_method": true, "net_moment_μB_per_formula_unit": 0.0, "dimensions_of_bonding": 3, "is_polar": false, "nearest_neighbours_Å": {"Ru–O": 1.72, "K–O": 2.79}, "neighbours": {"K": "8 O (4 at 2.79 and 4 at 2.80 Å) [KO₈ triangular dodecahedron]", "Ru": "4 O at 1.72 Å [RuO₄ tetrahedron, angles 107 to 114°]", "O": "1 Ru at 1.72 Å and 2 K at 2.79 and 2.80 Å"}, "shortest_distances_of_other_pairs_Å": {"K–Ru": 4.0}, "lowest_mixture_of_other_formulas": [{"formula": "K3Ru2O8", "space_group": "R-3m", "share_of_atoms": 0.637, "formation_energy_eV_per_atom": -1.384, "structure_is_from": "Alexandria"}, {"formula": "K2Ru7O18", "space_group": "P-1", "share_of_atoms": 0.265, "formation_energy_eV_per_atom": -1.226, "structure_is_by_analogy": true}, {"formula": "O2", "space_group": "C2/m", "share_of_atoms": 0.098, "formation_energy_eV_per_atom": -0.028, "structure_is_from": "the Materials Project"}], "energy_above_that_mixture_meV_per_atom": -17}, "measured": ["Measured at an unlisted temperature: a = 5.609 Å and c = 12.991 Å (Silverman and Levy, Journal of the American Chemical Society, 1954; COD 1008130). The relaxed volume is 1.5% smaller. In the measured cell, the relaxed fractional coordinates put every atom within 0.12 Å of its measured place. One Ru atom's 4 nearest O in the measured crystal lie at a mean of 1.79 Å, and in the relaxed one the same atoms lie at a mean of 1.72 Å. Either the calculation or the measurement may be at fault, since published coordinates are often much less sure than the cell.", "The measured magnetic order is antiferromagnetic, in a Néel pattern, at low temperature (quoted by Kelly et al., Physical Review Materials, 2022).", "The measured ordered moment of its Ru atoms is 0.57 μB, estimated from a single weak magnetic reflection, at 3.5 K, by neutron diffraction, on a powder (Marjerrison et al., Inorganic Chemistry, 2016).", "The measured Néel temperature is 22.4 K (quoted by Kelly et al., Physical Review Materials, 2022).", "The measured direction of the moments is along c (quoted by Kelly et al., Physical Review Materials, 2022).", "The measured Weiss temperature is −77 K, from the magnetic susceptibility, on a powder (Marjerrison et al., Inorganic Chemistry, 2016).", "A real order can be non-collinear, or repeat over a longer distance than any of the few arrangements that are calculated.", "An ordered moment that is measured by neutrons includes the orbital part, and in an antiferromagnet is lowered by zero-point fluctuations of the spins, while a calculated one is the spin within a sphere.", "Measured: density 3.32 g/cm³.", "Measured: volume 17.03 Å³/atom (diffraction)."], "structure": {"origin_choice": 2, "cell": {"a": 5.652, "c": 12.607}, "sites": [["K", "4a", 0, 0.25, 0.125], ["Ru", "4b", 0, 0.25, 0.625], ["O", "16f", 0.1227, 0.0248, 0.6991]], "relaxed_in": "r²SCAN", "before_relaxation": {"source": "a measured one from the Crystallography Open Database", "space_group": "I4_1/a", "origin_choice": 2, "cell": {"a": 5.609, "c": 12.991}, "sites": [["K", "4a", 0, 0.25, 0.125], ["Ru", "4b", 0, 0.25, 0.625], ["O", "16f", 0.117, 0.006, 0.698]]}}, "notes_on_the_results": {"notes": ["DFT reaches this structure both by itself and after a learned potential has taken the relaxation's first steps. No distortion of lower symmetry was looked for, except any that an order of spins or orbitals brings, so the crystal may be unstable against one.", "The relaxed crystal is itself among the listed phases, one from the Materials Project, and the Materials Project or the COD lists a sample in its space group.", "The starting structure's symmetry leaves electrons in a partly filled degenerate level, so strains that split it were tried too, and led to this state.", "The band gap is indirect, from the zone-boundary point k = (0.5, 0.5, 0) to Γ. The least direct gap lies at a point near k = (0.13, 0.1, 0.61). Here k is in the reciprocal axes of the conventional cell.", "Without a U, the gap in r²SCAN of a compound with moments on an open d shell can be several times too narrow."]}, "run_times": {"relaxation_and_ground_state": ["r²SCAN single point, 7 runs (12 atoms): from 4 s (144 k-points, light settings) to 33 s (200 k-points, spin-polarised) on 4 vCPUs, summing to 2.3 min.", "r²SCAN single point, 10 runs (spin-polarised): from 4 s (12 atoms, 6×6×6 k-mesh, light settings) to 22 s (24 atoms, 108 k-points, light settings) on 16 vCPUs, summing to 1.8 min.", "r²SCAN relaxation, 4 runs (12 atoms, spin-polarised): from 6 s (75 k-points, 5 steps) to 19 s (180 k-points, 7 steps) on 16 vCPUs (AMD EPYC), summing to 55 s.", "r²SCAN relaxation, 3 runs (12 atoms, spin-polarised): from 44 s (5×5×5 k-mesh, 5 steps) to 3.1 min (96 k-points, 7 steps) on 4 vCPUs, summing to 4.7 min.", "r²SCAN single point with band energies (12 atoms, 180 k-points, bands at 180 k-points, spin-polarised): 47 s on 16 vCPUs (AMD EPYC).", "r²SCAN single point with band energies (12 atoms, 180 k-points, bands at 47 k-points, spin-polarised): 36 s on 4 vCPUs (AMD EPYC 9R45).", "Together these used 86 vCPU-minutes."]}}